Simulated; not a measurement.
{"formula": "HfTa2N", "space_group": "P4/nmm", "property": "Bader charges", "method": {"name": "r²SCAN, with Bader's analysis of the density", "program": "our DFT code", "known_error": "In our tests on over 100 crystals, our DFT code's and VASP's mean charges of an element differed by 0.01 e in the median, and by about 0.3 e at most, in perchlorates, where our DFT code's match a calculation with all the electrons."}, "notes": ["A Bader charge is not an oxidation state: in a salt it's usually smaller, and in an alloy it also counts how the atoms share the space.", "Our own script averages the atoms' charges, and gives any maximum of the density on a bond between two like atoms of a non-metal or metalloid to those atoms.", "Electrons between the atoms, as in an electride, count as an atom's unless the density has a maximum there.", "The values leave out spin–orbit coupling."], "values": {"mean_charges_e": {"Hf": 1.83, "Ta": 0.07, "N": -1.97}, "mean_basin_volumes_Å3": {"Hf": 12.4, "Ta": 18.0, "N": 12.0}}, "structure": {"origin_choice": 2, "cell": {"a": 3.29, "c": 11.168}, "sites": [["Hf", "2c", 0.25, 0.25, 0.0998], ["Ta", "2c", 0.25, 0.25, 0.4258], ["Ta", "2c", 0.25, 0.25, 0.714], ["N", "2c", 0.25, 0.25, 0.9046]], "relaxed_in": "r²SCAN", "starting_structure": "a calculated one from the Alexandria database"}, "ground_state": {"method": "r²SCAN", "program": "our DFT code", "energy_above_hull_meV_per_atom": 54, "magnetic_order": "none"}, "run_times": {"this_property": ["Our DFT code, r²SCAN single point with Bader charges (8 atoms, 726 k-points): 46 s on 4 vCPUs (AMD EPYC)."]}}